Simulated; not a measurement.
{"material": "Au(111) on LaScO₃(100) (orthorhombic perovskite structure)", "family": "metal films on oxides and halides", "design": {"metal": "Au(111)", "substrate": "LaScO3(100)"}, "interface": "Au(111) on LaScO₃(100) (orthorhombic perovskite structure)", "metal_structure": "fcc", "model": "A clean film on a clean face, at 0 K. It is strained to a common cell with at least six of its atoms to a layer, and never to a smaller one or a multiple of that, even where the two lattices match, so it usually meets the face at many different sites. The work of adhesion is the work to part them, or twice the metal's surface energy if that is less. The contact angle follows from it by the Young–Dupré equation.", "method": "r²SCAN+rVV10 with PAW at 450 eV, in the DFT code. The learned potential PET-MAD searched for the face's reconstruction and the film's placing, and DFT relaxed the lowest that it found, with the ceramic's lower half held and the film's outer layers rigid. There is no dipole correction. Each material's crystal and surface energy, and an insulator's band edges, were calculated once beforehand, and aren't among this design's timed runs.", "check_against_measurements": {"summary": "The work of adhesion was compared with published wetting, mostly read at second hand (Harding 1970, Ogino 1973, Li 1992, Gladkikh 2015, and others). Nearly all is of liquid drops, whose works were divided by 0.78, the median ratio of the liquids' measured tensions to the calculated surface energies. On 46 pairs, changes were 0.73 J/m² off, against 0.84 for predicting none, but changes of substrate alone were no better than predicting none, and Fe, Co and Ni on silica came out about 1 J/m² too low. So the least change is supported only for a change of metal. A single contact angle, fitted to all pairs, does better, at 0.60. Pairs that reacted in the laboratory were left out, though some are allowed here, such as Ti on MgO. The angle was not scored, and the height and the barrier are unchecked. Three pairs that were found later, on Y₂O₃ and BaTiO₃, were missed by 0.4 to 0.6 J/m², and leave those figures nearly as they are. Only 16 of the listed crystals were compared, so the rest are unchecked, as are films of Sb, Bi and compounds.", "properties": {"work of adhesion": {"bar": "missed, with an error in a change of 0.73 J/m² where at most 0.45 was allowed, and 73% of signs right where 80% were needed", "least_change_taken_as_resolved": "0.8 J/m²"}}, "failed": {"a work of adhesion's change between two substrates": "an error in a change of 0.68 J/m², against a bar of 0.45 and 0.60 for predicting no change"}}, "work_of_adhesion_J_per_m2": 0.93, "work_to_part_J_per_m2": 0.93, "work_to_part_before_sides_relax_J_per_m2": 1.05, "work_to_part_by_PET_MAD_J_per_m2": 0.48, "given_back_as_sides_relax_J_per_m2": {"film": 0.04, "ceramic": 0.08}, "contact_angle_degrees": 104, "metal_surface_energy_J_per_m2": 1.22, "ceramic_surface_energy_mean_of_both_faces_J_per_m2": 1.45, "first_layer_above_highest_ceramic_atom_angstrom": 2.14, "first_layer_to_nearest_ceramic_atom": {"Au–O": {"least_angstrom": 2.2, "mean_angstrom": 2.92, "film_atoms": 19, "film_atoms_near_the_least": 4, "near_means_within_angstrom": 0.35}, "Au–La": {"least_angstrom": 3.23, "mean_angstrom": 3.67, "film_atoms": 19, "film_atoms_near_the_least": 11, "near_means_within_angstrom": 0.35}, "Au–Sc": {"least_angstrom": 3.16, "mean_angstrom": 3.68, "film_atoms": 19, "film_atoms_near_the_least": 8, "near_means_within_angstrom": 0.35}}, "in_the_top_angstrom_of_a_cell_of_the_bare_face": "4 O, 1 La and 2 Sc", "area_angstrom2": 137.2, "film_principal_strains": [0.0648, -0.0687], "angle_as_laid_between_film_shortest_in_plane_bond_and_face_shortest_repeat_degrees": 8.1, "k_mesh": [3, 2, 1], "electron_barrier_with_HSE06_edges_eV": 3.1, "ceramic_HSE06_gap_on_its_mesh_eV": 5.86, "barrier_range_over_the_middle_atoms_eV": 0.19, "barrier_definition": "The bulk's HSE06 conduction edge, lined up on the electrostatic potential at the slab's middle atoms, less the slab's r²SCAN+rVV10 Fermi level. The range is the span of those atoms' line-ups. That span is between single sites of a thin, relaxed slab, and isn't the mean's error. In 173 test designs the innermost atoms alone moved the mean by at most about 0.25 eV.", "bulk_HSE06_and_r2SCAN_edges_seconds_on_16_CPUs": 309, "crystals": ["LaScO₃ is indexed in Pnma, with a = 5.776 Å, b = 8.071 Å, c = 5.665 Å, as DFT relaxed it. It started from the Crystallography Open Database's entry 1532823, which PET-MAD relaxed first."], "structure_relaxed_by_PET_MAD": {"cell_angstrom": [[-8.071, 5.665, 0.0], [-8.071, -11.329, 0.0], [0.0, 0.0, 31.083]], "elements": ["O", "O", "O", "O", "O", "O", "La", "La", "La", "O", "O", "O", "Sc", "Sc", "Sc", "Sc", "Sc", "Sc", "O", "O", "O", "La", "La", "La", "O", "O", "O", "O", "O", "O", "O", "O", "O", "O", "O", "O", "La", "La", "La", "O", "O", "O", "Sc", "Sc", "Sc", "Sc", "Sc", "Sc", "O", "O", "O", "La", "La", "La", "O", "O", "O", "O", "O", "O", "O", "O", "O", "O", "O", "O", "La", "La", "La", "O", "O", "O", "Sc", "Sc", "Sc", "Sc", "Sc", "Sc", "O", "O", "O", "La", "La", "La", "O", "O", "O", "O", "O", "O", "O", "O", "O", "O", "O", "O", "La", "La", "La", "O", "O", "O", "Sc", "Sc", "Sc", "Sc", "Sc", "Sc", "O", "O", "O", "La", "La", "La", "O", "O", "O", "O", "O", "O", "Au", "Au", "Au", "Au", "Au", "Au", "Au", "Au", "Au", "Au", "Au", "Au", "Au", "Au", "Au", "Au", "Au", "Au", "Au", "Au", "Au", "Au", "Au", "Au", "Au", "Au", "Au", "Au", "Au", "Au", "Au", "Au", "Au", "Au", "Au", "Au", "Au", "Au", "Au", "Au", "Au", "Au", "Au", "Au", "Au", "Au", "Au", "Au", "Au", "Au", "Au", "Au", "Au", "Au", "Au", "Au", "Au", "Au", "Au", "Au", "Au", "Au", "Au", "Au", "Au", "Au", "Au", "Au", "Au", "Au", "Au", "Au", "Au", "Au", "Au", "Au"], "positions_angstrom": [[-12.227, -4.773, 5.501], [-4.155, 0.891, 5.501], [-4.155, -4.773, 5.501], [-7.952, -10.438, 5.5], [-7.952, 0.891, 5.5], [-7.952, -4.773, 5.5], [-10.09, 0.109, 6.211], [-10.09, -5.555, 6.211], [-2.018, 0.109, 6.211], [-6.054, -7.992, 6.114], [-6.054, 3.338, 6.114], [-6.054, -2.327, 6.114], [-7.97, -2.997, 6.434], [-7.97, -8.661, 6.434], [-7.97, 2.668, 6.434], [-12.209, -2.997, 6.433], [-4.138, 2.668, 6.433], [-4.138, -2.997, 6.433], [-10.09, -3.208, 6.499], [-10.09, -8.872, 6.499], [-10.09, 2.457, 6.499], [-14.126, -5.694, 6.536], [-6.055, -0.03, 6.536], [-6.055, -5.694, 6.536], [-11.725, -1.199, 7.526], [-11.725, -6.863, 7.526], [-3.653, -1.199, 7.526], [-8.454, -1.199, 7.526], [-8.454, -6.863, 7.526], [-8.454, 4.466, 7.526], [-12.518, -3.946, 8.154], [-4.447, 1.719, 8.154], [-4.447, -3.946, 8.154], [-7.659, -9.612, 8.153], [-7.659, 1.718, 8.153], [-7.659, -3.947, 8.153], [-10.09, -2.731, 8.971], [-10.09, -8.396, 8.971], [-2.019, -2.731, 8.971], [-6.054, -6.23, 9.076], [-14.125, -6.23, 9.076], [-6.054, -0.566, 9.076], [-8.049, -5.694, 9.234], [-8.049, 5.636, 9.234], [-8.049, -0.029, 9.234], [-12.13, -5.694, 9.233], [-4.059, -0.029, 9.233], [-4.059, -5.694, 9.233], [-10.09, -5.135, 9.326], [-2.018, 0.529, 9.326], [-10.09, 0.529, 9.326], [-14.125, -2.891, 9.602], [-6.054, 2.774, 9.602], [-6.054, -2.891, 9.602], [-11.69, -1.675, 10.446], [-11.69, -7.339, 10.446], [-3.618, -1.675, 10.446], [-8.489, -1.675, 10.446], [-8.489, -7.339, 10.446], [-8.489, 3.99, 10.446], [-12.506, -4.513, 10.979], [-4.434, 1.148, 10.981], [-4.433, -4.516, 10.983], [-7.669, -10.176, 10.976], [-7.672, 1.151, 10.98], [-7.662, -4.51, 10.974], [-10.095, -0.051, 11.846], [-10.093, -5.716, 11.845], [-2.027, -0.051, 11.844], [-6.052, -7.959, 11.996], [-6.056, 3.368, 11.995], [-6.051, -2.293, 12.0], [-8.079, -2.85, 12.19], [-8.083, -8.516, 12.194], [-8.083, 2.814, 12.196], [-12.101, -2.853, 12.202], [-4.031, 2.813, 12.2], [-4.029, -2.854, 12.204], [-10.089, -3.392, 12.372], [-10.093, -9.056, 12.377], [-10.092, 2.272, 12.379], [-14.124, -5.575, 12.453], [-6.057, 0.092, 12.458], [-6.056, -5.579, 12.457], [-11.708, -1.102, 13.287], [-11.718, -6.754, 13.262], [-3.638, -1.103, 13.288], [-8.464, -1.086, 13.254], [-8.453, -6.746, 13.248], [-8.476, 4.574, 13.26], [-12.531, -3.998, 13.918], [-4.467, 1.657, 13.914], [-4.452, -4.007, 13.924], [-7.648, -9.666, 13.909], [-7.659, 1.673, 13.924], [-7.651, -4.004, 13.911], [-10.08, -2.879, 14.865], [-10.1, -8.527, 14.879], [-10.086, 2.806, 14.875], [-6.046, -6.138, 14.863], [-14.13, -6.132, 14.851], [-6.06, -0.471, 14.853], [-8.145, -5.808, 14.999], [-8.155, 5.538, 14.992], [-8.152, -0.14, 14.998], [-12.04, -5.804, 15.008], [-3.975, -0.126, 15.018], [-12.027, -0.131, 15.019], [-10.09, -5.183, 15.176], [-2.03, 0.493, 15.192], [-10.089, 0.5, 15.185], [-6.068, -8.452, 15.359], [-6.066, 2.888, 15.373], [-6.074, -2.787, 15.356], [-11.921, -1.934, 15.969], [-11.948, -7.588, 15.926], [-3.891, -1.922, 15.968], [-8.242, -1.923, 15.915], [-8.239, -7.59, 15.904], [-8.247, 3.772, 15.934], [-16.298, -3.497, 18.332], [-13.77, -4.405, 18.249], [-19.281, 0.462, 18.346], [-16.749, -0.46, 18.378], [-18.414, -5.465, 18.359], [-15.901, -6.478, 18.35], [-13.325, -7.318, 18.45], [-18.84, -2.544, 18.418], [-20.503, -7.538, 18.319], [-17.994, -8.591, 18.468], [-15.456, -9.514, 18.323], [-20.958, -4.59, 18.207], [-22.689, -9.782, 18.297], [-20.135, -10.569, 18.277], [-17.595, -11.479, 18.394], [-23.121, -6.75, 18.386], [-14.21, -1.37, 18.46], [-19.703, -13.554, 18.294], [-25.224, -8.868, 18.386], [-17.249, -2.077, 20.794], [-14.71, -2.988, 20.803], [-12.153, -3.825, 20.744], [-17.681, 0.901, 20.813], [-19.382, -4.165, 20.807], [-16.823, -5.067, 20.786], [-14.271, -5.936, 20.799], [-19.795, -1.162, 20.831], [-21.489, -6.245, 20.74], [-18.945, -7.13, 20.788], [-16.391, -8.038, 20.809], [-21.93, -3.292, 20.796], [-23.622, -8.334, 20.801], [-21.066, -9.19, 20.741], [-18.542, -10.147, 20.841], [-15.978, -11.032, 20.832], [-23.191, -11.291, 20.838], [-20.646, -12.193, 20.793], [-18.12, -13.126, 20.753], [-18.209, -0.721, 23.215], [-15.66, -1.616, 23.215], [-13.112, -2.51, 23.215], [-10.563, -3.404, 23.215], [-20.333, -2.808, 23.215], [-17.784, -3.703, 23.215], [-15.236, -4.597, 23.215], [-12.687, -5.491, 23.215], [-22.457, -4.895, 23.215], [-19.908, -5.79, 23.215], [-17.36, -6.684, 23.215], [-14.811, -7.578, 23.215], [-24.581, -6.982, 23.215], [-22.033, -7.876, 23.215], [-19.484, -8.771, 23.215], [-16.935, -9.665, 23.215], [-24.157, -9.963, 23.215], [-21.608, -10.858, 23.215], [-19.059, -11.752, 23.215], [-16.227, -3.305, 25.583], [-13.678, -4.2, 25.583], [-19.2, 0.571, 25.583], [-16.652, -0.324, 25.583], [-18.351, -5.392, 25.583], [-15.802, -6.286, 25.583], [-13.253, -7.181, 25.583], [-18.776, -2.411, 25.583], [-20.475, -7.479, 25.583], [-17.926, -8.373, 25.583], [-15.377, -9.268, 25.583], [-20.9, -4.498, 25.583], [-22.599, -9.566, 25.583], [-20.05, -10.46, 25.583], [-17.501, -11.355, 25.583], [-23.024, -6.584, 25.583], [-14.103, -1.218, 25.583], [-19.625, -13.442, 25.583], [-25.148, -8.672, 25.583]]}, "structure_relaxed_by_DFT": {"cell_angstrom": [[-8.071, 5.665, 0.0], [-8.071, -11.329, 0.0], [0.0, 0.0, 31.083]], "elements": ["O", "O", "O", "O", "O", "O", "La", "La", "La", "O", "O", "O", "Sc", "Sc", "Sc", "Sc", "Sc", "Sc", "O", "O", "O", "La", "La", "La", "O", "O", "O", "O", "O", "O", "O", "O", "O", "O", "O", "O", "La", "La", "La", "O", "O", "O", "Sc", "Sc", "Sc", "Sc", "Sc", "Sc", "O", "O", "O", "La", "La", "La", "O", "O", "O", "O", "O", "O", "O", "O", "O", "O", "O", "O", "La", "La", "La", "O", "O", "O", "Sc", "Sc", "Sc", "Sc", "Sc", "Sc", "O", "O", "O", "La", "La", "La", "O", "O", "O", "O", "O", "O", "O", "O", "O", "O", "O", "O", "La", "La", "La", "O", "O", "O", "Sc", "Sc", "Sc", "Sc", "Sc", "Sc", "O", "O", "O", "La", "La", "La", "O", "O", "O", "O", "O", "O", "Au", "Au", "Au", "Au", "Au", "Au", "Au", "Au", "Au", "Au", "Au", "Au", "Au", "Au", "Au", "Au", "Au", "Au", "Au", "Au", "Au", "Au", "Au", "Au", "Au", "Au", "Au", "Au", "Au", "Au", "Au", "Au", "Au", "Au", "Au", "Au", "Au", "Au", "Au", "Au", "Au", "Au", "Au", "Au", "Au", "Au", "Au", "Au", "Au", "Au", "Au", "Au", "Au", "Au", "Au", "Au", "Au", "Au", "Au", "Au", "Au", "Au", "Au", "Au", "Au", "Au", "Au", "Au", "Au", "Au", "Au", "Au", "Au", "Au", "Au", "Au"], "positions_angstrom": [[-12.227, -4.773, 5.501], [-4.155, 0.891, 5.501], [-4.155, -4.773, 5.501], [-7.952, -10.438, 5.5], [-7.952, 0.891, 5.5], [-7.952, -4.773, 5.5], [-10.09, 0.109, 6.211], [-10.09, -5.555, 6.211], [-2.018, 0.109, 6.211], [-6.054, -7.992, 6.114], [-6.054, 3.338, 6.114], [-6.054, -2.327, 6.114], [-7.97, -2.997, 6.434], [-7.97, -8.661, 6.434], [-7.97, 2.668, 6.434], [-12.209, -2.997, 6.433], [-4.138, 2.668, 6.433], [-4.138, -2.997, 6.433], [-10.09, -3.208, 6.499], [-10.09, -8.872, 6.499], [-10.09, 2.457, 6.499], [-14.126, -5.694, 6.536], [-6.055, -0.03, 6.536], [-6.055, -5.694, 6.536], [-11.725, -1.199, 7.526], [-11.725, -6.863, 7.526], [-3.653, -1.199, 7.526], [-8.454, -1.199, 7.526], [-8.454, -6.863, 7.526], [-8.454, 4.466, 7.526], [-12.518, -3.946, 8.154], [-4.447, 1.719, 8.154], [-4.447, -3.946, 8.154], [-7.659, -9.612, 8.153], [-7.659, 1.718, 8.153], [-7.659, -3.947, 8.153], [-10.09, -2.731, 8.971], [-10.09, -8.396, 8.971], [-2.019, -2.731, 8.971], [-6.054, -6.23, 9.076], [-14.125, -6.23, 9.076], [-6.054, -0.566, 9.076], [-8.049, -5.694, 9.234], [-8.049, 5.636, 9.234], [-8.049, -0.029, 9.234], [-12.13, -5.694, 9.233], [-4.059, -0.029, 9.233], [-4.059, -5.694, 9.233], [-10.09, -5.135, 9.326], [-2.018, 0.529, 9.326], [-10.09, 0.529, 9.326], [-14.125, -2.891, 9.602], [-6.054, 2.774, 9.602], [-6.054, -2.891, 9.602], [-11.69, -1.675, 10.446], [-11.69, -7.339, 10.446], [-3.618, -1.675, 10.446], [-8.489, -1.675, 10.446], [-8.489, -7.339, 10.446], [-8.489, 3.99, 10.446], [-12.5, -4.516, 10.98], [-4.433, 1.145, 10.982], [-4.425, -4.514, 10.985], [-7.669, -10.184, 10.98], [-7.678, 1.149, 10.989], [-7.666, -4.513, 10.977], [-10.089, -0.051, 11.848], [-10.09, -5.716, 11.848], [-2.021, -0.063, 11.838], [-6.051, -7.981, 12.042], [-6.053, 3.348, 12.048], [-6.047, -2.315, 12.05], [-8.083, -2.848, 12.162], [-8.086, -8.518, 12.161], [-8.087, 2.816, 12.178], [-12.088, -2.85, 12.171], [-4.017, 2.811, 12.167], [-4.013, -2.852, 12.181], [-10.084, -3.376, 12.324], [-10.087, -9.055, 12.326], [-10.084, 2.289, 12.352], [-14.111, -5.59, 12.421], [-6.054, 0.071, 12.423], [-6.045, -5.594, 12.419], [-11.708, -1.121, 13.283], [-11.711, -6.791, 13.278], [-3.632, -1.123, 13.3], [-8.456, -1.108, 13.269], [-8.46, -6.785, 13.263], [-8.472, 4.548, 13.288], [-12.492, -4.012, 13.894], [-4.417, 1.658, 13.903], [-4.408, -4.008, 13.908], [-7.685, -9.662, 13.901], [-7.693, 1.688, 13.932], [-7.684, -4.008, 13.892], [-10.068, -2.859, 14.794], [-10.081, -8.516, 14.794], [-10.072, 2.817, 14.839], [-6.044, -6.103, 14.822], [-14.113, -6.101, 14.823], [-6.055, -0.436, 14.813], [-8.134, -5.779, 14.98], [-8.135, 5.578, 14.984], [-8.135, -0.106, 15.001], [-12.026, -5.775, 15.005], [-3.978, -0.092, 15.009], [-12.028, -0.103, 15.007], [-10.08, -5.173, 15.1], [-2.022, 0.488, 15.178], [-10.08, 0.498, 15.136], [-6.047, -8.432, 15.222], [-6.04, 2.909, 15.229], [-6.063, -2.775, 15.214], [-11.922, -1.936, 15.907], [-11.893, -7.578, 15.938], [-3.897, -1.913, 15.942], [-8.226, -1.905, 15.918], [-8.239, -7.568, 15.917], [-8.222, 3.819, 15.973], [-16.347, -3.397, 18.038], [-13.89, -4.489, 18.024], [-19.372, 0.5, 18.096], [-16.803, -0.386, 18.117], [-18.472, -5.242, 18.028], [-16.081, -6.513, 18.088], [-13.505, -7.37, 18.287], [-18.938, -2.386, 18.121], [-20.468, -7.403, 18.098], [-18.078, -8.691, 18.278], [-15.561, -9.63, 18.051], [-21.049, -4.54, 17.965], [-22.738, -9.779, 18.1], [-20.207, -10.581, 18.045], [-17.681, -11.556, 18.161], [-23.16, -6.798, 18.159], [-14.261, -1.333, 18.26], [-19.797, -13.62, 18.117], [-25.278, -8.864, 18.135], [-17.292, -2.059, 20.475], [-14.754, -2.99, 20.508], [-12.199, -3.836, 20.491], [-17.712, 0.898, 20.521], [-19.394, -4.116, 20.496], [-16.846, -5.042, 20.438], [-14.326, -5.948, 20.54], [-19.834, -1.14, 20.546], [-21.494, -6.245, 20.469], [-18.922, -7.058, 20.487], [-16.409, -8.052, 20.515], [-21.97, -3.34, 20.535], [-23.632, -8.35, 20.528], [-21.055, -9.143, 20.449], [-18.568, -10.179, 20.58], [-16.003, -11.064, 20.548], [-23.218, -11.291, 20.578], [-20.664, -12.19, 20.532], [-18.136, -13.153, 20.498], [-18.177, -0.694, 22.874], [-15.628, -1.589, 22.874], [-13.079, -2.483, 22.874], [-10.53, -3.378, 22.874], [-20.301, -2.781, 22.874], [-17.752, -3.676, 22.874], [-15.203, -4.57, 22.874], [-12.654, -5.464, 22.874], [-22.425, -4.868, 22.874], [-19.876, -5.763, 22.874], [-17.327, -6.657, 22.874], [-14.778, -7.551, 22.874], [-24.549, -6.955, 22.874], [-22.0, -7.85, 22.874], [-19.451, -8.744, 22.874], [-16.902, -9.638, 22.874], [-24.124, -9.936, 22.874], [-21.575, -10.831, 22.874], [-19.026, -11.725, 22.874], [-16.194, -3.278, 25.241], [-13.646, -4.173, 25.241], [-19.168, 0.598, 25.241], [-16.619, -0.297, 25.241], [-18.318, -5.365, 25.241], [-15.77, -6.26, 25.241], [-13.221, -7.154, 25.241], [-18.743, -2.384, 25.241], [-20.442, -7.452, 25.241], [-17.894, -8.346, 25.241], [-15.345, -9.241, 25.241], [-20.867, -4.471, 25.241], [-22.566, -9.539, 25.241], [-20.018, -10.433, 25.241], [-17.469, -11.328, 25.241], [-22.991, -6.558, 25.241], [-14.07, -1.191, 25.241], [-19.593, -13.415, 25.241], [-25.115, -8.645, 25.241]]}, "run_times": ["search of a film's placings with PET-MAD (196 atoms): 86 s on 16 vCPUs (AMD EPYC).", "r²SCAN+rVV10 relaxation of a slab, 5 runs (76 to 196 atoms): 72 to 1,575 s each on 16 vCPUs (AMD EPYC, Intel Xeon).", "r²SCAN+rVV10 levels of a slab (196 atoms): 353 s on 16 vCPUs (AMD EPYC)."]}